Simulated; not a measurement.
{"formula": "Sr6TaO8", "space_group": "Fm-3m", "property": "orbital make-up of the electronic states", "method": {"name": "r²SCAN, with Löwdin's projections of the states", "program": "our DFT code", "known_error": "In our tests on 61 crystals, our DFT code and VASP agreed within 0.05 eV on a centre and 1 point on a share nine times in ten, but another choice of orbitals often changes a share by 10 to 60% of itself, and typically moves a centre by 0.1 eV, or by 0.3 for an early metal's d and 0.7 for a metal's p."}, "notes": ["Our DFT code projects the states on free atoms' orbitals, made orthogonal by Löwdin's method, and our own script averages over energy, so counts and shares are approximate.", "A shell's centre is the mean energy of the middle 80% of its filled states, over all its element's atoms, and its marks are the means around their 10% and 90% points. Its count includes its share of the bonds, so a formally empty shell has one too.", "What a shell has below the lowest energy that is counted, as in the 2s bands of N, O and F, is left out, so its count can be short.", "Energies are from the valence-band top, and states are counted down to −12 eV. A shell may have gaps between its marks, so its centre is a mean and needn't be a level. Weight in a distant band can pull a mark far out, and the centre too.", "The shares of the highest filled and the lowest empty state are means over any states that are degenerate with them. Those within 0.3 eV can differ, since a flatter band nearby can outweigh that state.", "The rest of the states lies in shells that aren't named, such as most elements' outer s, or in no orbital, as between the atoms. Most metals' empty p shells aren't projected on, so their neighbours' counts and shares take in part of that weight.", "The empty d shell of Sr is projected on for the shares, and not for the counts.", "The d shell of Sr is wide enough to take in part of the neighbours' states, so its weight in the filled states can be too high.", "These states are calculated without spin–orbit coupling, which would split Ta 5d, and could mix or swap the make-up of the band edges.", "The remaining notes are on the crystal's structure and ground state.", "The ground state's two gaps alone don't show whether spin–orbit coupling has inverted the bands.", "r²SCAN can choose the wrong magnetic order, or give one to a crystal that really has none."], "structure": {"cell": {"a": 10.187}, "sites": [["Sr", "24d", 0, 0.25, 0.25], ["Ta", "4a", 0, 0, 0], ["O", "8c", 0.25, 0.25, 0.25], ["O", "24e", 0.1972, 0, 0]], "relaxed_in": "r²SCAN", "starting_structure": "a calculated one from the Alexandria database"}, "values": {"filled_shells": {"Ta 5d": {"electrons_per_atom": 2.4, "centre_eV": -7.06, "lower_mark_eV": -7.3, "upper_mark_eV": -6.7}, "O 2p": {"electrons_per_atom": 5.2, "centre_eV": -5.48, "lower_mark_eV": -7.1, "upper_mark_eV": -4.6}}, "shares_within_0.3_eV_of_the_valence_band_top_percent": {"Sr 4d": 51, "O 2p": 13, "Ta 5d": 2, "the rest": 34}, "shares_within_0.3_eV_of_the_conduction_band_bottom_percent": {"Sr 4d": 66, "Ta 5d": 13, "O 2p": 8, "the rest": 13}, "shares_of_the_highest_filled_state_percent": {"Sr 4d": 52, "O 2p": 19, "the rest": 29}, "shares_of_the_lowest_empty_state_percent": {"Sr 4d": 79, "Ta 5d": 13, "O 2p": 5, "the rest": 3}}, "ground_state": {"method": "r²SCAN", "program": "our DFT code", "energy_above_hull_meV_per_atom": 61, "magnetic_order": "antiferromagnetic"}, "notes_on_the_results": {"notes": ["The remaining notes are on the crystal's structure and ground state.", "Each spin is spread over several atoms or lies between them. The spin density's absolute value adds up to 0.86 μB per formula unit, and the moments within atomic spheres, without their signs, to 0.16. The state that counts as parallel spins has a net moment of 0.91 μB per formula unit."]}, "run_times": {"this_property": ["Our DFT code, r²SCAN single point with density of states, 2 runs (30 atoms, 48 k-points, 384-point k-mesh for the density of states, spin-polarised): 1.7 to 1.8 min each on 16 vCPUs (Intel Xeon).", "Of these, the runs added for the analysis of the shells (methods run: r²SCAN) used 27 vCPU-minutes.", "A calculation may also rest on runs that weren't added for it."]}}